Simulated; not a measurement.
{"subject": "A step of wet etching: the Si–O bond of Si(OSiH₃)(OH)₂–OSiH₃, attacked in water by NH₂O⁻, with 3 further water molecules", "context": "The cluster is a free molecule that stands for one site of SiO₂, with no lattice to hold it. The etchant is met in alkalis with hydroxylamine. Clusters and etchants are crossed systematically, so this needn't be a workable etch, and one step's rate isn't a film's etch rate.", "cluster_smiles": "O[Si:1](O)(O[SiH3])[O:2][SiH3]", "etchant_smiles": "[O-:3]N", "numbered_atoms": "1 is the centre, 2 leaves it, and 3 or an atom like it attacks. Protons on N, O, S and halogens are free to move, so the names are of the starting forms.", "total_charge": -1, "method": {"search": "A learned potential (OrbMol-v2), with a correction for the solvent that we fitted to DFT, searched at random for the complexes, intermediates and saddles, with protons passing directly or by way of the other molecules. It kept only paths on which the named etchant breaks the named bond, though a water may bind the centre too, and which leave the cluster's other bonds whole. So an attack by another of the molecules, on another bond or on a capping group may be faster. Most of that search ran on a quicker network that we taught to copy the potential, which then refined the lowest. All structures are closed shells, so no path by way of radicals, or of the solid's own electrons and holes, was searched.", "structures_and_vibrations": "B3LYP-D4 in PySCF, in a C-PCM continuum of water with SMD's radii (but at least 2 Å for metals), then converged the lowest candidates, followed each saddle downhill to both its ends by relaxations in short steps, and gave the vibrations, by differences of its forces. Its basis is def2-SVP on H to F, and def2-TZVP on heavier atoms without the main groups' f functions, with diffuse functions on N, chalcogens and halogens. Every structure, vibration and energy here is from DFT or beyond. ", "energies": "Final energies are single points by PySCF, in the def2-TZVPD basis with density fitting, in SMD's continuum of water at 25 °C, with SMD18's radii for Br and I and at least 2 Å for each metal. Elements past Kr have def2's scalar-relativistic core potentials, and there is no other relativity, no spin–orbit coupling and no counterpoise correction. The second continuum is C-PCM, with 1.2 times the van der Waals radii (1.32 Å for H, and at least 2.4 Å for metals) and no surface tensions. The values in a vacuum are on the same structures. There most ions with two or more negative charges don't bind their last electrons, which only the basis holds in. CCSD(T) is a composite estimate of its basis limit in a vacuum, with ωB97M-V's solvation energy added: Hartree–Fock in quadruple zeta, MP2's correlation extrapolated from triple and quadruple zeta (both by PySCF), and Psi4's DLPNO-CCSD(T) less its local MP2 in triple zeta, with its normal cut-offs, but for a tight one on pairs and looser ones on triples. The bases are jun-cc-pV(n+d)Z for H, B to F and Al to Cl, cc-pwCVnZ for the d block, and aug-cc-pwCVnZ less its highest diffuse shell for the heavier p block, with core potentials from Cu on. The d block's outer cores and the heavier p block's d shells are correlated, and other cores are frozen. On 14 small reactions of ours, the local approximation was 0.014 eV (0.6% of their mean size) from canonical CCSD(T) on average, and at most 0.04 eV (3%), and bound every complex a little too weakly.", "charges_and_bond_orders": "Charges, Wiberg's bond orders (both in intrinsic atomic orbitals) and frontier levels are ωB97M-V's in SMD. Atoms are numbered by their lines in that point's own structure, and angles are in degrees.", "free_energies": "A free energy adds to each method's energy the zero-point and thermal terms of a rigid rotor and harmonic oscillator, with Grimme's free-rotor entropy for soft modes, at 1 mol/L. Each state is the lowest arrangement that was found for it, with no symmetry number or entropy of conformers, so values are for one bond. Changes of conformer and of hydrogen bonds, the moves of protons away from an intermediate's centre or within the reactants' and products' complexes, and a metal's uptake of water are all taken to be fast.", "barriers_and_rates": "The barrier is the largest rise in free energy along the path, from the separate reactants, their complex, or any intermediate that is reached before that rise's top. B3LYP-D4, with estimated thermal terms, judges which minima off the path are so reached. But where such a minimum seemed deep enough to raise the barrier, and its way in lay within about 30 kJ/mol of that top, ωB97M-V at 25 °C settles it for all methods. Every method's barrier is along the path that is lowest by ωB97M-V, which needn't be its own lowest. Rates are Eyring's, with no tunnelling or recrossing. The continuum is that of pure water at 25 °C at every temperature, which is a rough stand-in for a hot or concentrated bath, and its own entropy is counted in the energy. Bringing molecules together costs a gas's entropy here, so a barrier from the separate reactants probably grows too fast with temperature, by roughly 15 kJ/mol in 100 K, and these rates give no reliable activation energy."}, "known_errors": "These calculations missed their check against measurements, in every method. On 31 measured rates of molecules in water, ωB97M-V's barriers are 13 kJ/mol (17%) off on average, which is over a hundredfold in rate. It orders 49 of 53 clearly different pairs of molecules' rates rightly, but its differences are about as far off as the measured ones are large. Against 19 etch rates of Si, Ge and their compounds, each taken as one site's barrier, it's 27 kJ/mol (30%) off, and orders only 16 of 21 clear pairs rightly, so it doesn't predict selectivities. Its 22 activation energies are 30 kJ/mol (51%) too low on average. No molecule tested an oxidation, fluoride's attack on Si, or any bond of Si or Ge but Si–O, and nothing tested HfO₂, ZrO₂, a low-k film or any III–V compound but AlN. For Si–O bonds, ωB97M-V's barriers are 13 kJ/mol (19%) too high on average for four methylsiloxanes with H₃O⁺ and OH⁻, but 30 (30%) too low against six etch rates of silica. In our own tests, three new searches in place of the one, with an earlier and less thorough way of following them up, moved 102 barriers by 4 kJ/mol (6%) on average, 13 of them by over 10, and by at most 26. Converging and vibrating the structures again in a triple-zeta basis on every atom moved 21 smaller cases' barriers by 1.2 kJ/mol (1.4%) on average, and by at most 4. The forces leave out the grid's response. Adding it, on a finer grid, moved 34 structures' free energies by 0.3 kJ/mol on average (0.4% of a typical barrier), and by at most 3.", "separate_reactants": {"about": "The zero of every level is the cluster alone at 1 mol/L, and the etchant together with its waters at 1 mol/L, each in the continuum. The etchant's waters are arranged as in a further search, for forms with fewer hydrogen bonds, whose softer vibrations lower the free energy. ", "cluster": {"centre": "Si2", "centre's_charge": 1.96, "centre's_neighbours": [{"atoms": "Si2–O6", "group": "O(Si), which leaves", "length_ang": 1.619, "bond_order": 0.73, "charge": -1.02, "hydrogen_bonds_accepted": 0}, {"atoms": "Si2–O1", "group": "OH", "length_ang": 1.633, "bond_order": 0.76, "charge": -0.91, "hydrogen_bonds_accepted": 0, "angle_from_the_leaving_atom": 105}, {"atoms": "Si2–O3", "group": "OH", "length_ang": 1.636, "bond_order": 0.75, "charge": -0.91, "hydrogen_bonds_accepted": 0, "angle_from_the_leaving_atom": 112}, {"atoms": "Si2–O4", "group": "O(Si)", "length_ang": 1.619, "bond_order": 0.72, "charge": -1.02, "hydrogen_bonds_accepted": 0, "angle_from_the_leaving_atom": 111}], "highest_filled_eV": -11.099, "lowest_empty_eV": 0.637, "imaginary_modes_counted_as_real_per_cm": ["16i"]}, "etchant_with_its_waters": {"molecules": "H₂NO⁻ + 3 H₂O", "highest_filled_eV": -8.154, "imaginary_modes_counted_as_real_per_cm": ["20i"]}}, "mechanism": "associative: the centre takes a new group, and the bond breaks afterwards", "lowest_path_found": [{"point": "the reactants' complex", "molecules": "Si₃H₇O₄⁻ + H₃NO + 3 H₂O", "free_energy_at_25_C_kJ_per_mol": {"ωB97M-V": -21.3, "PBE0-D3(BJ)": -23.8, "r²SCAN-D4": -25.6, "LC-ωPBE-D3(BJ)": -18.8, "ωB97M-V in C-PCM": -26.1}, "energy_without_thermal_terms_by_ωB97M-V_kJ_per_mol": -105.6, "centre": "Si2", "centre's_charge": 1.88, "centre's_neighbours": [{"atoms": "Si2–O6", "group": "O(Si), which leaves", "length_ang": 1.647, "bond_order": 0.69, "charge": -1.02, "hydrogen_bonds_accepted": 0}, {"atoms": "Si2–O1", "group": "O", "length_ang": 1.592, "bond_order": 0.91, "charge": -1.04, "hydrogen_bonds_accepted": 3, "angle_from_the_leaving_atom": 113}, {"atoms": "Si2–O3", "group": "OH", "length_ang": 1.643, "bond_order": 0.75, "charge": -0.95, "hydrogen_bonds_accepted": 0, "angle_from_the_leaving_atom": 105}, {"atoms": "Si2–O4", "group": "O(Si)", "length_ang": 1.653, "bond_order": 0.67, "charge": -1.02, "hydrogen_bonds_accepted": 0, "angle_from_the_leaving_atom": 106}]}, {"point": "saddle 1", "what": "Between the two ends of its descents, Si2–O8 forms.", "unstable_mode_per_cm": "139i", "that_mode_mostly_changes": ["Si2–O8"], "free_energy_at_25_C_kJ_per_mol": {"ωB97M-V": 30.2, "PBE0-D3(BJ)": 31.5, "r²SCAN-D4": 23.3, "LC-ωPBE-D3(BJ)": 35.6, "ωB97M-V in C-PCM": 27.5}, "energy_without_thermal_terms_by_ωB97M-V_kJ_per_mol": -56.2, "centre": "Si2", "centre's_charge": 1.88, "centre's_neighbours": [{"atoms": "Si2–O6", "group": "O(Si), which leaves", "length_ang": 1.648, "bond_order": 0.68, "charge": -1.02, "hydrogen_bonds_accepted": 0}, {"atoms": "Si2–O1", "group": "OH", "length_ang": 1.652, "bond_order": 0.72, "charge": -0.9, "hydrogen_bonds_accepted": 1, "angle_from_the_leaving_atom": 114}, {"atoms": "Si2–O3", "group": "OH", "length_ang": 1.632, "bond_order": 0.8, "charge": -0.94, "hydrogen_bonds_accepted": 0, "angle_from_the_leaving_atom": 116}, {"atoms": "Si2–O4", "group": "O(Si)", "length_ang": 1.677, "bond_order": 0.63, "charge": -1.03, "hydrogen_bonds_accepted": 0, "angle_from_the_leaving_atom": 100}, {"atoms": "Si2–O8", "group": "O(N)", "length_ang": 2.42, "bond_order": 0.19, "charge": -0.62, "hydrogen_bonds_accepted": 2, "angle_from_the_leaving_atom": 81}]}, {"point": "intermediate 1", "what": "an adduct", "molecules": "Si₃H₁₀NO₅⁻ + 3 H₂O", "free_energy_at_25_C_kJ_per_mol": {"ωB97M-V": 0.5, "PBE0-D3(BJ)": 9.2, "r²SCAN-D4": 2.1, "LC-ωPBE-D3(BJ)": 6.8, "ωB97M-V in C-PCM": 0.1}, "energy_without_thermal_terms_by_ωB97M-V_kJ_per_mol": -91.0, "centre": "Si2", "centre's_charge": 1.84, "centre's_neighbours": [{"atoms": "Si2–O6", "group": "O(Si), which leaves", "length_ang": 1.699, "bond_order": 0.61, "charge": -1.01, "hydrogen_bonds_accepted": 1}, {"atoms": "Si2–O1", "group": "OH", "length_ang": 1.678, "bond_order": 0.7, "charge": -0.91, "hydrogen_bonds_accepted": 0, "angle_from_the_leaving_atom": 119}, {"atoms": "Si2–O3", "group": "OH", "length_ang": 1.685, "bond_order": 0.69, "charge": -0.92, "hydrogen_bonds_accepted": 0, "angle_from_the_leaving_atom": 116}, {"atoms": "Si2–O4", "group": "O(Si)", "length_ang": 1.757, "bond_order": 0.54, "charge": -1.03, "hydrogen_bonds_accepted": 0, "angle_from_the_leaving_atom": 92}, {"atoms": "Si2–O8", "group": "O(N)", "length_ang": 1.801, "bond_order": 0.51, "charge": -0.63, "hydrogen_bonds_accepted": 1, "angle_from_the_leaving_atom": 89}]}, {"point": "saddle 2", "what": "Between the two ends of its descents, Si2–O6 breaks.", "unstable_mode_per_cm": "187i", "that_mode_mostly_changes": ["Si2–O6"], "free_energy_at_25_C_kJ_per_mol": {"ωB97M-V": 36.8, "PBE0-D3(BJ)": 42.4, "r²SCAN-D4": 36.6, "LC-ωPBE-D3(BJ)": 46.0, "ωB97M-V in C-PCM": 33.3}, "energy_without_thermal_terms_by_ωB97M-V_kJ_per_mol": -48.9, "centre": "Si2", "centre's_charge": 1.89, "centre's_neighbours": [{"atoms": "Si2–O6", "group": "O(Si), which leaves", "length_ang": 2.369, "bond_order": 0.19, "charge": -1.06, "hydrogen_bonds_accepted": 1}, {"atoms": "Si2–O1", "group": "OH", "length_ang": 1.646, "bond_order": 0.75, "charge": -0.91, "hydrogen_bonds_accepted": 0, "angle_from_the_leaving_atom": 79}, {"atoms": "Si2–O3", "group": "OH", "length_ang": 1.653, "bond_order": 0.73, "charge": -0.9, "hydrogen_bonds_accepted": 1, "angle_from_the_leaving_atom": 77}, {"atoms": "Si2–O4", "group": "O(Si)", "length_ang": 1.633, "bond_order": 0.69, "charge": -1.01, "hydrogen_bonds_accepted": 0, "angle_from_the_leaving_atom": 84}, {"atoms": "Si2–O8", "group": "O(N)", "length_ang": 1.688, "bond_order": 0.63, "charge": -0.67, "hydrogen_bonds_accepted": 0, "angle_from_the_leaving_atom": 178}], "other_imaginary_modes_counted_as_real_per_cm": ["18i"]}, {"point": "the products' complex", "molecules": "Si₂H₇NO₄ + SiH₃O⁻ + 3 H₂O", "free_energy_at_25_C_kJ_per_mol": {"ωB97M-V": -2.5, "PBE0-D3(BJ)": -7.9, "r²SCAN-D4": -14.0, "LC-ωPBE-D3(BJ)": 4.0, "ωB97M-V in C-PCM": -10.6}, "energy_without_thermal_terms_by_ωB97M-V_kJ_per_mol": -85.4, "centre": "Si2", "centre's_charge": 1.93, "centre's_neighbours": [{"atoms": "Si2–O6", "group": "O(Si), which leaves", "length_ang": 3.666, "bond_order": 0, "charge": -1.03, "hydrogen_bonds_accepted": 3}, {"atoms": "Si2–O1", "group": "OH", "length_ang": 1.625, "bond_order": 0.79, "charge": -0.95, "hydrogen_bonds_accepted": 0}, {"atoms": "Si2–O3", "group": "OH", "length_ang": 1.614, "bond_order": 0.81, "charge": -0.96, "hydrogen_bonds_accepted": 0}, {"atoms": "Si2–O4", "group": "O(Si)", "length_ang": 1.628, "bond_order": 0.71, "charge": -1.02, "hydrogen_bonds_accepted": 0}, {"atoms": "Si2–O8", "group": "O(N)", "length_ang": 1.67, "bond_order": 0.66, "charge": -0.67, "hydrogen_bonds_accepted": 0}]}], "barrier": {"at_25_C_kJ_per_mol": {"ωB97M-V": 58.1, "PBE0-D3(BJ)": 66.2, "r²SCAN-D4": 62.1, "LC-ωPBE-D3(BJ)": 64.8, "ωB97M-V in C-PCM": 59.4}, "range_over_the_methods_kJ_per_mol": 8.1, "that_range_as_percent_of_ωB97M-V's_barrier": 14, "by_ωB97M-V_it_runs": "from the reactants' complex to saddle 2", "its_parts_by_ωB97M-V_kJ_per_mol": {"energy_in_a_vacuum": 53.0, "the_continuum": 3.6, "zero_point_energy": -2.1, "thermal_enthalpy": -2.2, "minus_T_times_entropy": 5.9}, "the_same_rise_by_the_structures'_B3LYP-D4_kJ_per_mol": 75.0}, "rates": [{"celsius": 25, "barrier_by_ωB97M-V_kJ_per_mol": 58.1, "log10_of_the_rate_per_second_with_1_mol_per_L_of_etchant": {"ωB97M-V": 2.6, "PBE0-D3(BJ)": 1.2, "r²SCAN-D4": 1.9, "LC-ωPBE-D3(BJ)": 1.4, "ωB97M-V in C-PCM": 2.4}, "log10_of_the_dilute_rate_constant_from_the_separate_reactants_by_ωB97M-V_L_per_mol_s": 6.3}, {"celsius": 80, "barrier_by_ωB97M-V_kJ_per_mol": 59.0, "log10_of_the_rate_per_second_with_1_mol_per_L_of_etchant": {"ωB97M-V": 4.1, "PBE0-D3(BJ)": 2.9, "r²SCAN-D4": 3.6, "LC-ωPBE-D3(BJ)": 3.2, "ωB97M-V in C-PCM": 4.0}}], "net_reaction": {"about": "That bond's reaction with the neutral reagent, between separate molecules in the continuum with no explicit water, each at 1 mol/L but for water, which is pure. Against eight measured equilibria, ωB97M-V's net reactions are 28 kJ/mol (109%) too favourable for the four in which HF replaces a borate's OH, and 6 (47%) off on average for the rest.", "smiles": "NO + O[Si](O)(O[SiH3])O[SiH3] >> NO[Si](O)(O)O[SiH3] + O[SiH3]", "free_energy_at_25_C_kJ_per_mol": {"ωB97M-V": 19.2, "PBE0-D3(BJ)": 21.9, "r²SCAN-D4": 18.2, "LC-ωPBE-D3(BJ)": 23.4, "CCSD(T)": 20.8, "ωB97M-V in C-PCM": 23.0}, "energy_without_thermal_terms_by_ωB97M-V_kJ_per_mol": 18.5}, "starts_in_the_search": 9155, "series": ["Si–OSiH₃, with OH or OSiH₃ on the centre, in which what changes is the number of OSiH₃ groups on the centre", "Si(OSiH₃)–OSiH₃, with OH or F on the centre, in which what changes is the number of F groups on the centre", "Si(OSiH₃)(OH)₂–OSiH₃ with each etchant"], "structures_ang": {"the separate cluster": ["O -2.441 0.734 0.450", "Si -0.810 0.674 0.385", "O -0.113 2.071 0.872", "O -0.294 0.429 -1.129", "Si 0.935 0.482 -2.228", "O -0.396 -0.566 1.340", "Si 0.429 -1.984 1.510", "H -2.897 1.464 0.005", "H -0.295 2.407 1.763", "H 0.892 1.777 -2.947", "H 2.237 0.339 -1.533", "H 0.745 -0.633 -3.183", "H 1.373 -1.848 2.644", "H 1.174 -2.278 0.263", "H -0.540 -3.069 1.789"], "the reactants' complex": ["O -0.485 -0.562 -0.481", "Si 0.530 -0.469 0.742", "O -0.179 -0.668 2.211", "O 1.316 0.984 0.758", "Si 1.801 2.260 -0.151", "O 1.711 -1.616 0.689", "Si 3.184 -1.949 0.046", "O -1.599 1.733 -1.081", "N -2.146 2.219 0.145", "O 0.635 -1.353 -2.769", "O -2.831 -1.727 -0.112", "O -2.756 0.183 1.961", "H -1.196 0.838 -0.855", "H -1.122 -0.358 2.245", "H 0.898 3.415 0.078", "H 1.804 1.917 -1.595", "H 3.175 2.638 0.261", "H 4.101 -2.371 1.132", "H 3.741 -0.748 -0.628", "H 3.062 -3.050 -0.940", "H -3.023 2.679 -0.114", "H -1.525 2.971 0.465", "H 0.207 -1.072 -1.911", "H 0.820 -2.296 -2.654", "H -1.915 -1.350 -0.279", "H -2.682 -2.648 0.149", "H -2.551 0.946 1.348", "H -2.974 -0.547 1.340"], "saddle 1": ["O -0.875 -0.211 -1.203", "Si 0.728 -0.101 -0.824", "O 1.751 -1.348 -1.076", "O 1.203 0.938 -2.052", "Si 0.520 1.741 -3.303", "O 1.052 0.834 0.494", "Si 1.421 2.416 0.744", "O 0.033 -1.631 0.917", "N 1.072 -2.587 1.100", "O -2.116 -2.470 -0.161", "O -0.859 -0.209 2.868", "O -2.272 1.259 0.943", "H -1.388 -0.993 -0.896", "H 1.713 -2.020 -0.319", "H 1.564 2.593 -3.924", "H -0.596 2.609 -2.849", "H -0.001 0.801 -4.329", "H 0.507 3.309 -0.011", "H 2.818 2.703 0.334", "H 1.278 2.685 2.194", "H 1.533 -2.386 1.995", "H 0.641 -3.511 1.208", "H -2.858 -2.237 0.417", "H -1.275 -2.255 0.378", "H -0.467 -0.820 2.150", "H -1.449 -0.774 3.388", "H -1.865 0.882 0.140", "H -1.815 0.783 1.675"], "intermediate 1": ["O -2.044 0.261 -0.010", "Si -0.543 0.838 -0.490", "O -0.252 1.627 -1.950", "O -0.849 2.366 0.323", "Si -1.954 2.885 1.398", "O 0.816 0.538 0.485", "Si 1.665 1.578 1.441", "O -0.268 -0.737 -1.319", "N 1.006 -0.999 -1.891", "O 1.014 -2.176 1.383", "O 1.360 -3.568 -1.083", "O -1.930 -2.687 -0.663", "H -2.233 -0.672 -0.207", "H -0.301 2.589 -1.855", "H -1.526 4.222 1.892", "H -3.305 3.041 0.793", "H -2.083 1.988 2.578", "H 0.907 1.991 2.647", "H 2.871 0.837 1.887", "H 2.103 2.784 0.696", "H 1.019 -0.555 -2.815", "H 1.699 -0.494 -1.325", "H -1.614 -3.084 0.162", "H 1.152 -2.724 0.581", "H 2.280 -3.839 -1.221", "H 1.285 -2.664 -1.523", "H -1.193 -2.081 -0.947", "H 0.917 -1.265 1.038"], "saddle 2": ["O 1.042 0.868 0.366", "Si -0.406 0.140 0.656", "O -0.624 -1.443 0.234", "O -1.741 1.070 0.520", "Si -2.558 2.321 1.200", "O -0.392 0.222 -1.712", "Si -1.416 1.174 -2.511", "O -0.371 0.032 2.340", "N 0.716 -0.698 2.925", "O 1.665 -1.034 -2.717", "O 1.839 -2.779 -0.585", "O 3.107 -1.560 1.624", "H 1.159 0.967 -0.594", "H -0.754 -1.458 -0.734", "H -3.246 1.878 2.438", "H -1.628 3.429 1.529", "H -3.565 2.791 0.221", "H -2.849 0.772 -2.367", "H -1.134 1.164 -3.982", "H -1.346 2.610 -2.094", "H 1.031 -0.110 3.703", "H 0.283 -1.517 3.366", "H 1.869 -2.185 -1.376", "H 2.388 -0.392 -2.757", "H 0.868 -0.514 -2.370", "H 0.997 -2.526 -0.160", "H 2.792 -2.002 0.806", "H 2.271 -1.219 2.031"], "the products' complex": ["O 1.620 1.104 0.876", "Si 0.196 0.657 1.520", "O -0.839 0.054 0.438", "O -0.425 1.934 2.317", "Si -1.748 2.892 2.523", "O -0.340 0.011 -2.049", "Si -1.036 1.002 -3.115", "O 0.409 -0.431 2.768", "N 0.993 -1.690 2.383", "O 2.234 -0.092 -1.408", "O -0.385 -2.624 -1.951", "O 1.799 -2.573 -0.220", "H 1.912 0.682 0.013", "H -0.643 0.070 -0.574", "H -2.866 2.102 3.096", "H -1.378 3.981 3.455", "H -2.170 3.466 1.223", "H -0.035 1.793 -3.896", "H -1.940 1.997 -2.458", "H -1.870 0.271 -4.119", "H 1.823 -1.782 2.978", "H 0.331 -2.394 2.722", "H 1.303 -0.014 -1.766", "H 2.248 -1.008 -1.043", "H -0.430 -1.624 -2.037", "H -1.230 -2.882 -1.554", "H 1.479 -2.221 0.648", "H 0.987 -2.681 -0.769"]}, "run_times": ["search by a learned potential (OrbMol-v2) plus a model of solvation (28 atoms): 503 s on 32 vCPUs (AMD EPYC).", "convergence of saddles, with the descents to their ends, by B3LYP-D4 in C-PCM water, in PySCF, 2 runs (28 atoms): 735 to 829 s each on 8 vCPUs (AMD EPYC).", "relaxation of the lowest candidates by B3LYP-D4 in C-PCM water, in PySCF, 3 runs (28 atoms): 414 to 474 s each on 8 vCPUs (AMD EPYC).", "vibrations by B3LYP-D4 in C-PCM water, in PySCF, 5 runs (28 atoms): 444 to 618 s each on 32 vCPUs (AMD EPYC).", "search by a learned potential (OrbMol-v2) plus a model of solvation, 3 runs (13 to 15 atoms): 117 to 217 s each on 16 vCPUs (AMD EPYC, Intel Xeon).", "relaxation of the lowest candidates by B3LYP-D4 in C-PCM water, in PySCF, 5 runs (5 to 15 atoms): 17 to 315 s each on 4 vCPUs (AMD EPYC, Intel Xeon).", "vibrations by B3LYP-D4 in C-PCM water, in PySCF, 2 runs (14 to 15 atoms): 122 to 145 s each on 16 vCPUs (AMD EPYC).", "vibrations by B3LYP-D4 in C-PCM water, in PySCF, 3 runs (5 to 13 atoms): 15 to 181 s each on 4 vCPUs (AMD EPYC).", "search by a learned potential (OrbMol-v2) plus a model of solvation, 2 runs (5 to 6 atoms): 18 to 72 s each on 4 vCPUs (AMD EPYC).", "def2-TZVPD single points in PySCF, in four functionals in SMD water, and in ωB97M-V also in C-PCM and a vacuum, 5 runs (28 atoms): 533 to 794 s each on 8 vCPUs (AMD EPYC, Intel Xeon).", "def2-TZVPD single points in PySCF, in four functionals in SMD water, and in ωB97M-V also in C-PCM and a vacuum, 5 runs (5 to 15 atoms): 28 to 253 s each on 4 vCPUs (AMD EPYC)."]}